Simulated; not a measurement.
{"fragment": "SiClN(CH3)2", "formula": "SiC2H6NCl", "face": "ScSi(010)", "about": "Part of a network of reactions for the thermal atomic layer deposition of ScSi on itself. The slab was cut from the crystal at rev-vdW-DF2's lattice (a = 3.975, b = 9.870, c = 3.658 Å), and is 7.6 Å thick, with its lowest 50% of atoms held and Sc and Si outermost. In rev-vdW-DF2 it had the lowest surface energy of 26 endings of 9 low-index faces that aren't polar, each in its smallest cell, at chemical potentials midway between those of the film's equilibria with its two neighbouring solids. In rev-vdW-DF2's tests of this slab with Cl, CO and an adatom, a finer k-mesh than the energies' moved an energy of adsorption by up to 0.01 eV (0.6%), a wider cell (where the site was the same) by 0.007 eV (0.3%), and more held layers by 0.02 eV (1.1%), where the percentages are of those energies' mean size. Its low work function can bring the program's warning of density in the vacuum, but 7.5 Å more vacuum moved the energies of HN(CH₃)₂, CH₃ and Br by at most 0.001 eV (0.1% of their binding).", "method": "Plane-wave PAW DFT. rev-vdW-DF2 made the structures and vibrations, from starts that learned potentials proposed, and r²SCAN+rVV10, optB88-vdW and RPBE are single points on those structures. optB88-vdW is close kin to rev-vdW-DF2, so their agreement shows little, and RPBE has no dispersion, so it binds large fragments too weakly. A star marks what is adsorbed. Each fragment is alone in its cell on a clean face, where a film that grows is crowded and rough. Energies are electronic, with no zero-point energy unless they say so. The slab is Sc32Si32, with its lowest 32 atoms held, in a cell of 1.16 nm² by 25 Å, with a dipole correction. Its k-mesh is 2×2 shifted for structures and 3×3 for energies, which are extrapolated from a Gaussian smearing of 0.2 eV. Each energy had a search for lower electronic states. rev-vdW-DF2's also tested for a magnet, and the other methods have spin only where it found one. Free molecules and solids were relaxed in rev-vdW-DF2 too, in cells and meshes of their own, and each method has one cutoff for them and the slab. Atoms count as bonded within 1.22 times the sum of their covalent radii plus 0.1 Å, and hollows of different stacking aren't told apart. Wavenumbers are with the slab held still, so by the reduced mass the stretch of a bond to one of its atoms is too low, by up to about half where that atom is much the lighter.", "search": "The learned potential PET-MAD relaxed 112 starts, which were made by docking it at random sites. It then tried 96 changes to the lowest. Another learned potential relaxed 144 more starts. DFT relaxed 5 of the proposed structures. Its state came from none of those searches' starts, but from a second search or a saddle's descent.", "known_errors": ["Against 9 binding energies of H, O and small molecules on Ru, Rh and Ir, derived from measurements, the mean absolute error was 0.33 eV (29% of the mean size) in rev-vdW-DF2, 0.49 (43%) in r²SCAN+rVV10, 0.33 (29%) in optB88-vdW and 0.29 (25%) in RPBE. In rev-vdW-DF2, all of them were too strong. RPBE's error is mostly that of NH₃ and two alkanes, which it binds too weakly or not at all. In rev-vdW-DF2, 7 differences between them of over 0.2 eV (0.61 on average) were 25% off, and 100% had the right sign. So rev-vdW-DF2 missed our pass mark (0.2 eV and 25%, with differences under 50% off and 85% right in sign). Trends between faces are barely tested. No measured case had a halogen, a precursor or a large ligand, or was on Mo or a compound.", "A random 75 early fragments were searched again, about three times as hard and from another seed. In rev-vdW-DF2 that found a state over 0.1 eV lower (3% of a mean formation energy) in 6 of them, by at most 0.8 eV. The larger ones among them had had about 50 to 65 starts on PET-MAD, where later ones have 112."], "first_starts_that_became_something_else_on_PET-MAD": {"SiN(CH3)2* + Cl*": 111}, "formation_energy_eV": {"reaction": "2 CH4(g) + NH3(g) + SiH4(g) + HCl(g) → SiClN(CH3)2* + 5 H2(g)", "rev-vdW-DF2": -0.47, "r²SCAN+rVV10": -0.25, "optB88-vdW": -0.58, "RPBE": 1.07, "range": "1.65 eV, 278% of their mean size (0.33 eV without RPBE)", "signs": "differ, but only by RPBE's"}, "in_rev-vdW-DF2": {"bonded": "C to 1 Sc; N to 1 Sc; Si to 3 Sc and 1 Si", "bonds_to_the_slab_Å": {"C1–Sc(s)": [2.69], "N5–Sc(s)": [2.35], "Si10–Si(s)": [2.52], "Si10–Sc(s)": [2.77, 2.85, 3.29]}, "own_bonds_Å": {"C1–N5": 1.48, "N5–C6": 1.47, "N5–Si10": 1.91, "Si10–Cl11": 2.25}, "bader_charge_e": -1.11, "bader_charges_e": {"C1": 0.24, "N5": -1.35, "C6": 0.29, "Si10": 0.45, "Cl11": -0.76}, "work_function_eV": {"clean": 2.93, "with_it": 3.77}, "d_band_centre_of_the_bonded_atoms_when_clean_eV": 1.38, "largest_move_of_a_slab_atom_Å": 0.26, "wavenumbers_cm-1": "33 61 73 114 126 158 179 188 210 284 302 320 384 449 504 879 1004 1056 1095 1118 1188 1361 1388 1395 1408 1468 1482 2824 2827 2914 2919 2946 2961", "structure_Å": "C1 0.00 0.00 2.86; H2 0.91 -0.62 2.99; H3 -0.35 0.31 3.86; H4 0.26 0.94 2.33; N5 -1.04 -0.73 2.12; C6 -1.26 -2.03 2.79; H7 -0.38 -2.68 2.71; H8 -1.52 -1.88 3.85; H9 -2.15 -2.55 2.37; Si10 -2.63 0.26 1.78; Cl11 -3.07 0.60 3.97; Sc(s) 0.20 -0.21 0.18; Si(s) -2.33 -0.19 -0.68; Sc(s) -2.54 2.44 0.08; Sc(s) -4.92 -0.20 0.14"}, "doubts": ["Some of these results are doubtful; see the notes after them."], "notes_on_the_results": {"doubts": ["In DFT 4 of its 5 starts didn't stay whole, and the lowest of those became SiN(CH3)2* + Cl*, so this minimum may be a high and short-lived one, whose energy is no guide to how strongly the face binds it."]}, "run_times": ["a search for a fragment's poses with the learned potential PET-MAD (75 atoms): 1,271 s on 16 vCPUs (Intel Xeon).", "relaxations with a learned potential, and not DFT (75 atoms): 25 s on one shared H100.", "rev-vdW-DF2 relaxation of a slab, 6 runs (64 to 75 atoms): 66 to 509 s each on 16 vCPUs (AMD EPYC, Intel Xeon).", "rev-vdW-DF2 single point on a slab, with a search for lower electronic states, 3 runs (64 to 75 atoms): 26 to 242 s each on 16 vCPUs (AMD EPYC, Intel Xeon).", "r²SCAN+rVV10 single point on a slab, with a search for lower electronic states, 2 runs (64 to 75 atoms): 99 to 106 s each on 16 vCPUs (AMD EPYC).", "optB88-vdW single point on a slab, with a search for lower electronic states, 2 runs (64 to 75 atoms): 34 to 45 s each on 16 vCPUs (AMD EPYC).", "RPBE single point on a slab, with a search for lower electronic states, 2 runs (64 to 75 atoms): 48 s each on 16 vCPUs (Intel Xeon).", "rev-vdW-DF2 force constants of an adsorbate by finite differences in the DFT code, 2 runs (75 atoms): 329 to 862 s each on 16 vCPUs (AMD EPYC, Intel Xeon)."]}